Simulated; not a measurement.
{"formula": "MnCoRuGa", "space_group": "F-43m", "property": "Mössbauer parameters", "of": {"nucleus": "99Ru"}, "method": {"name": "r²SCAN", "program": "dft", "known_error": "In our tests its isomer shifts missed 11 measured ones by 0.06 mm/s on average, of a range of 1.9."}, "notes": ["The parameters are for atoms at rest. Velocities are for the γ ray of 89.4 keV. The coupling is eQVzz, for the excited level's tabulated quadrupole moment Q of +231 mb (Stone, IAEA, INDC(NDS)-0833, 2021).", "The hyperfine field rests on the calculated magnetic order, leaves out its orbital and dipolar parts, which can be as large, and isn't given as a value. In our tests on two oxides, with parallel spins, it was 0.9 and 2.9 times the measured one.", "The isomer shift is against Ru metal, from the density at the nucleus by a straight line that is fitted to the measured shifts of 11 sites. Four of those are complex ions, which we calculated in salts of our own choice. We haven't compared this nucleus's calculated couplings with measured ones.", "The gradients are those of the magnetic state, whose order, uneven filling of the orbitals or slight distortion can give a site a gradient or an asymmetry that the structure's symmetry forbids.", "The remaining notes are on the crystal's structure and ground state.", "r²SCAN puts the magnetic metals Cr, Fe and Co too low in energy beside many of their compounds, so one that has been made can seem unstable, most of all where that element is among its competing phases.", "r²SCAN can give a metal moments that are too large, or that the real one lacks, and can choose the wrong order."], "caution": "The crystal's structure or ground state is in some doubt; see the notes after the results.", "values": {"sites": {"Ru": {"isomer_shift_mm_per_s": -0.26, "quadrupole_coupling_mm_per_s": -0.18, "Vzz_1e21_V_per_m2": -2.27, "asymmetry": 0, "Vzz_axis": "along ⟨111⟩ (along its bonds to Ga and Mn)", "contact_hyperfine_field_T": null}}}, "structure": {"cell": {"a": 5.878}, "sites": [["Mn", "4a", 0, 0, 0], ["Co", "4c", 0.25, 0.25, 0.25], ["Ru", "4d", 0.75, 0.75, 0.75], ["Ga", "4b", 0.5, 0.5, 0.5]], "relaxed_in": "r²SCAN", "starting_structure": "a calculated one from the Open Quantum Materials Database"}, "ground_state": {"method": "r²SCAN", "program": "dft", "energy_above_hull_meV_per_atom": 23, "magnetic_order": "antiferromagnetic"}, "notes_on_the_results": {"notes": ["At Ru the calculation gives a contact hyperfine field of size 10.8 T.", "By Löwdin's projections, Ru's d orbitals hold 7.57 electrons, and dxy + dx²−y² − (dxz + dyz)/2 − dz² is +0.02, with z along the axis of Vzz. These counts move charge from anions to cations, so they compare only between sites with like neighbours, and to about 0.03 electron. A positive imbalance makes Vzz more positive, but uneven p orbitals, which aren't counted, often outweigh it.", "The structure's symmetry would allow no gradient at Ru, but the magnetic order, or a distortion too slight to be shown, breaks that symmetry.", "The remaining notes are on the crystal's structure and ground state.", "In its magnetic order, a distortion strains the crystal by up to 1.0% and shifts atoms by up to 0.04 Å, which is averaged out in the structure that is given."]}, "run_times": {"this_property": ["r²SCAN single point with electric field gradients, 2 runs (8 atoms, spin-polarised): 58 s (2,048 k-points) and 86 s (4,000 k-points) on 16 vCPUs (Intel Xeon).", "r²SCAN single point (8 atoms, 864 k-points, spin-polarised): 75 s on 4 vCPUs (AMD EPYC).", "Together these used 43 vCPU-minutes."]}}